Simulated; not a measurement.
{"formula": "RbMgCoCl5", "space_group": "C2/c", "property": "Bader charges", "method": {"name": "r²SCAN+U+rVV10 (U = 2.3 eV on Co), with Bader's analysis of the density", "program": "our DFT code", "known_error": "In our tests on over 100 crystals, our DFT code's and VASP's mean charges of an element differed by 0.01 e in the median, and by about 0.3 e at most, in perchlorates, where our DFT code's match a calculation with all the electrons."}, "notes": ["Sites are numbered by element in the order of the structure's list, and are given only where an element's atoms differ by 0.05 e or more.", "A Bader charge is not an oxidation state: in a salt it's usually smaller, and in an alloy it also counts how the atoms share the space.", "Our own script averages the atoms' charges, and gives any maximum of the density on a bond between two like atoms of a non-metal or metalloid to those atoms.", "The remaining notes are on the crystal's structure and ground state.", "In our tests on five chlorides and bromides, the gap in r²SCAN with a U was up to 1.5 eV too narrow.", "r²SCAN+U+rVV10 can choose the wrong magnetic order, or give one to a crystal that really has none."], "values": {"mean_charges_e": {"Rb": 0.87, "Mg": 1.75, "Co": 1.24, "Cl": -0.77}, "charges_of_unlike_sites_e": {"Cl1": -0.86, "Cl2": -0.75, "Cl3": -0.75}, "mean_basin_volumes_Å3": {"Rb": 27.0, "Mg": 5.6, "Co": 13.0, "Cl": 32.4}}, "structure": {"cell": {"a": 8.58, "b": 11.482, "c": 9.053, "beta": 111.41}, "sites": [["Rb", "4e", 0, 0.3457, 0.25], ["Mg", "4a", 0, 0, 0], ["Co", "4e", 0, 0.6883, 0.25], ["Cl", "4e", 0, 0.0676, 0.25], ["Cl", "8f", 0.1094, 0.2002, 0.6039], ["Cl", "8f", 0.1931, 0.4235, 0.9401]], "relaxed_in": "r²SCAN+U+rVV10 (U = 2.3 eV on Co)", "starting_structure": "a calculated one from the Alexandria database"}, "ground_state": {"method": "r²SCAN+U+rVV10", "program": "our DFT code", "energy_above_hull_meV_per_atom": 44, "magnetic_order": "antiferromagnetic"}, "run_times": {"this_property": ["Our DFT code, r²SCAN+U+rVV10 single point with Bader charges (32 atoms, 48 k-points, spin-polarised): 64 s on 16 vCPUs (Intel Xeon)."]}}